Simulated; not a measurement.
{"material": "amorphous Ge₁₈Se₂₉Te₂₇S₂₆", "nominal_atomic_percent": {"Ge": 18.0, "S": 26.0, "Se": 29.0, "Te": 27.0}, "how_its_cells_were_made": "A learned potential (a NEP) cooled 6 melts of about 100 atoms (starting temperature 1200 K) at 0.7 K/ps, under 0.3 GPa, and another, PET-MAD, annealed them. VASP, in r²SCAN+rVV10 without spin, then relaxed each glass's atoms and volume at 0 K. The melts were cooled under a load, which was chosen to bring six trial glasses near their measured densities. So fast a quench leaves more disorder than a real glass has, and the composition may really crystallise or unmix.", "cell": "Number 3 of 6. One cell's values scatter about the glass's.", "atoms_in_the_cell": {"Ge": 18, "S": 26, "Se": 29, "Te": 27}, "structure": {"method": "A learned potential's quench, last relaxed in r²SCAN+rVV10 by our DFT code.", "cubic_cell_side_angstrom": 14.699, "positions_angstrom": {"Ge": [[6.8, 0.54, 6.96], [12.4, 2.0, 1.04], [13.03, 12.94, 7.94], [9.93, 14.43, 8.14], [4.71, 8.18, 6.05], [6.63, 4.58, 0.85], [6.71, 1.76, 12.99], [9.52, 4.06, 1.55], [12.69, 5.62, 1.28], [9.46, 9.71, 1.85], [1.97, 2.45, 4.38], [4.71, 13.38, 5.83], [6.63, 10.68, 4.72], [11.39, 8.61, 14.37], [8.16, 2.34, 9.61], [1.58, 14.32, 7.97], [6.54, 13.4, 12.99], [2.66, 13.9, 0.63]], "S": [[8.93, 0.63, 6.35], [5.37, 6.4, 1.13], [12.06, 0.3, 7.96], [12.5, 9.54, 12.75], [11.61, 6.37, 14.13], [5.74, 6.49, 4.99], [0.15, 13.14, 9.24], [2.39, 6.94, 13.77], [6.28, 2.13, 8.44], [4.98, 12.01, 4.08], [11.04, 7.46, 5.42], [0.78, 9.64, 7.59], [8.31, 8.27, 3.17], [9.07, 0.38, 10.1], [1.96, 12.2, 1.93], [8.11, 0.15, 13.72], [0.01, 3.43, 4.03], [7.18, 11.86, 11.46], [2.34, 2.32, 6.59], [10.31, 2.39, 0.34], [9.67, 3.62, 8.53], [6.2, 13.14, 7.52], [8.53, 5.27, 14.63], [0.56, 1.46, 7.17], [6.24, 9.71, 6.69], [6.48, 9.19, 3.04]], "Se": [[5.37, 0.85, 5.12], [12.78, 0.3, 14.13], [14.03, 7.19, 2.44], [7.7, 3.45, 11.64], [3.37, 0.2, 9.38], [1.37, 1.05, 1.39], [9.13, 9.38, 14.22], [12.5, 1.23, 3.29], [2.44, 12.84, 6.29], [3.67, 10.34, 12.49], [11.65, 11.55, 9.28], [9.69, 12.06, 8.08], [8.8, 11.68, 4.73], [14.11, 1.78, 10.99], [4.05, 7.33, 8.2], [11.07, 5.13, 2.93], [2.69, 8.94, 5.01], [11.8, 9.26, 1.95], [1.76, 0.25, 3.6], [4.92, 14.37, 1.22], [1.5, 6.1, 2.62], [13.45, 12.3, 5.72], [11.07, 14.14, 2.72], [5.16, 0.32, 11.94], [8.77, 11.91, 2.39], [7.55, 3.59, 2.82], [5.27, 3.03, 14.38], [3.77, 3.77, 3.5], [13.89, 3.77, 0.43]], "Te": [[12.75, 3.65, 9.91], [0.67, 9.27, 10.01], [1.45, 2.83, 12.06], [1.18, 10.4, 0.47], [6.24, 7.6, 13.9], [13.74, 6.0, 11.61], [12.61, 4.11, 7.09], [7.31, 8.71, 10.74], [8.71, 4.46, 6.51], [11.97, 10.17, 5.59], [9.32, 7.25, 7.0], [2.92, 8.18, 2.6], [12.63, 12.99, 1.03], [14.57, 5.27, 5.66], [6.28, 6.59, 9.21], [3.07, 2.7, 9.91], [1.05, 6.51, 9.79], [11.05, 7.21, 9.26], [2.21, 13.55, 12.8], [5.6, 12.11, 0.3], [3.92, 7.68, 12.21], [4.18, 4.86, 5.83], [9.16, 6.7, 11.2], [0.03, 8.26, 13.1], [14.67, 12.0, 13.26], [5.01, 11.27, 10.55], [13.59, 8.29, 6.88]]}}, "density": {"method": "The volume that VASP's r²SCAN+rVV10 gave after the learned potential's quench.", "known_error": "It was about 4% under the measured density in 32 chalcogenide glasses and films.", "g_per_cm3": 4.12}, "thermal_conductivity": {"method": "Calculated by the harmonic theory of Allen and Feldman, in r²SCAN+rVV10 without spin, by our plane-wave PAW DFT code. That relaxed the cell's atoms again at its volume, to 0.003 eV/Å, and found its force constants by perturbation theory, at 300 eV and Γ. They were interpolated to 4×4×4 wavevectors, with the long-ranged forces of the Born charges. A mode's diffusivity sums its couplings to the others by the heat flux, and we gave that sum's delta function a Gaussian's standard deviation of 0.41 meV, which is four spacings of the lower half of the modes. The modes have Bose–Einstein statistics, and the structure is frozen at every temperature. Anharmonicity, the long free paths of sound waves, any electrons' heat and a film's interfaces are left out.", "known_error": "It usually reads low, and it failed its check on changes. For about 35 chalcogenide glasses and films at room temperature, it gave a median of about 0.75 of the measured value, and 0.6 to 1.15 for eight in ten. Most bulk selenides read about 0.7, as did Ge₂Sb₂Te₅, the best-measured film, while one laboratory's films and two Te-rich glasses mostly read high. It followed the changes among bulk Ge–Ga–Se glasses, but among like tellurides it did worse than assuming none. Other temperatures are unchecked, and many such glasses soften or crystallise below 600 K.", "at_300_k_w_per_m_k": 0.13, "along_x_y_and_z_at_300_k_w_per_m_k": [0.15, 0.135, 0.107], "by_temperature_w_per_m_k": {"100 K": 0.119, "150 K": 0.125, "200 K": 0.128, "250 K": 0.13, "300 K": 0.13, "400 K": 0.131, "500 K": 0.132, "600 K": 0.132}}, "dielectric_response": {"method": "Perturbation theory in r²SCAN+rVV10 by our DFT code, on one shifted k-point, with the ions' part from the harmonic modes at Γ. One soft mode can dominate that part in a cell.", "known_error": "These weren't checked against measurements, and defect levels in a quenched cell's gap can inflate them. In 99 chalcogenide cells the electronic constant was a median 6% above that of a method in VASP, and the static one 9%.", "electronic_dielectric_constant": 7.52, "static_dielectric_constant": 11.8, "mean_born_charges_e": {"Ge": 2.66, "S": -1.46, "Se": -0.87, "Te": 0.57}}, "run_times": ["r²SCAN+rVV10 relaxation, perturbation theory with a field and Allen–Feldman sums in our DFT code (100 atoms): 1,117 s on 16 vCPUs (AMD EPYC)."]}